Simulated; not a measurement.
{"formula": "Y2MgIn", "space_group": "P4/mmm", "property": "relaxed structure and formation energy", "method": {"name": "r²SCAN", "program": "dft", "known_error": "On alloys and other crystals with few anions or none in our tests, it missed measured formation enthalpies by 0.05 eV per atom and volumes by 1.5% on average. Its competing phases and elements may have used any of our builds. Put on one zero, their energies agreed within 0.13 meV per atom in nine of ten, but about one magnetic run in fifty ended in another state."}, "notes": ["A learned potential took the relaxation's first steps, and DFT finished it. No distortion of lower symmetry was looked for, except any that an order of spins or orbitals brings, so the crystal may be unstable against one.", "The hull is built from a list of measured and predicted phases of these elements, in the same method. Most of those were relaxed by a learned potential and then loosely by DFT, which in a few left the potential's cell as it was.", "In our tests the cohesive energies of 22 transition metals missed by 0.4 eV per atom on average, and a compound carries its elements' errors in proportion.", "The states at the Fermi level are averaged over about 0.1 eV.", "The formation energy is relative to hcp Y (ferromagnetic in r²SCAN, unlike the real metal; the moments lower that metal by about 40 meV per Y atom), hcp Mg and tetragonal In."], "structure": {"cell": {"a": 5.277, "c": 3.843}, "sites": [["Y", "2e", 0, 0.5, 0.5], ["Mg", "1a", 0, 0, 0], ["In", "1c", 0.5, 0.5, 0]], "relaxed_in": "r²SCAN", "before_relaxation": {"source": "a calculated one from the Open Quantum Materials Database", "space_group": "P4/mmm", "cell": {"a": 5.27, "c": 3.834}, "sites": [["Y", "2e", 0, 0.5, 0.5], ["Mg", "1a", 0, 0, 0], ["In", "1c", 0.5, 0.5, 0]]}}, "values": {"formation_energy_eV_per_atom": -0.405, "energy_above_hull_meV_per_atom": 13, "cohesive_energy_eV_per_atom": 3.49, "band_gap_eV": 0.0, "states_at_fermi_level_per_eV_per_atom": 0.78, "unenhanced_sommerfeld_coefficient_mJ_per_K2_per_mol_of_atoms": 1.83, "density_g_per_cm3": 4.92, "volume_Å3_per_atom": 26.75, "magnetic_order": "none", "dimensions_of_bonding": 3, "is_polar": false, "nearest_neighbours_Å": {"Y–In": 3.26, "Y–Mg": 3.26}, "neighbours": {"Y": "4 Mg at 3.26 Å, 4 In at 3.26 Å and 6 Y (4 at 3.73 and 2 at 3.84 Å)", "Mg": "8 Y at 3.26 Å", "In": "8 Y at 3.26 Å"}, "shortest_distances_of_other_pairs_Å": {"Mg–In": 3.73, "Mg–Mg": 3.84, "In–In": 3.84}, "lowest_mixture_of_other_formulas": [{"formula": "Y3Mg2In", "space_group": "P-3m1", "share_of_atoms": 0.6, "formation_energy_eV_per_atom": -0.32, "structure_is_from": "Alexandria"}, {"formula": "Y3In2", "space_group": "I4/mcm", "share_of_atoms": 0.25, "formation_energy_eV_per_atom": -0.592, "structure_is_by_analogy": true}, {"formula": "YMgIn", "space_group": "P-62m", "share_of_atoms": 0.15, "formation_energy_eV_per_atom": -0.524, "structure_is_from": "the Materials Project"}], "energy_above_that_mixture_meV_per_atom": 13}, "notes_on_the_results": {"notes": ["Another structure of this formula, one built by analogy with a form of Dy₂MgIn, in space group Fm-3m, lies 13 meV per atom below the crystal. That structure has a formation energy of −0.419 eV per atom and 26.6 Å³ per atom, and is listed with 4 atoms in its primitive cell. On its own mesh of k-points, that structure's gap is zero in r²SCAN.", "No lower state came from starting with parallel or opposed spins."]}, "run_times": {"relaxation_and_ground_state": ["The learned potential PET-MAD, first guess at the structure, which DFT may not use (4 atoms): 9 s on 4 vCPUs (Intel Xeon).", "r²SCAN single point, 12 runs: from 3 s (4 atoms, 300 k-points, light settings) to 18 s (8 atoms, 192 k-points, spin-polarised, light settings) on 4 vCPUs, summing to 94 s.", "r²SCAN relaxation (4 atoms, 350 k-points, 4 steps): 5 s on 4 vCPUs (AMD EPYC).", "r²SCAN relaxation (4 atoms, 1,944 k-points, 5 steps): 15 s on 16 vCPUs (AMD EPYC).", "r²SCAN single point with band energies (4 atoms, 432 k-points, bands at 213 k-points): 10 s on 4 vCPUs (Intel Xeon).", "Together these used 12 vCPU-minutes."]}}